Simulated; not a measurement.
{"formula": "CaY2O4", "space_group": "Pnma", "property": "lattice thermal conductivity", "of": {"temperature_K": 600}, "method": {"name": "the phonons' Boltzmann equation with three-phonon, four-phonon and isotope scattering, and wave-like tunnelling between branches, on forces from r²SCAN", "program": "The DFT code, phono3py 4.13 and FourPhonon 1.3, with our own scripts for the force constants", "known_error": "In our tests near 300 K, some in PBEsol, crystals that were too anharmonic for this method or had imaginary modes came out at 0.3 to 4 times the measured value."}, "notes": ["The crystal is taken as perfectly ordered, and any mixing of its elements on one kind of site, as in a solid solution, would usually lower the conductivity, and greatly if their masses differ widely.", "An element's sites are numbered in the order in which the structure lists them.", "Wavevectors q are in the reciprocal axes of the conventional cell.", "The remaining notes are on the crystal's structure and ground state.", "The gap in r²SCAN is typically 20 to 30% too narrow, by our tests."], "caution": "Some of these results are doubtful; see the notes after them.", "values": {"conductivity_W_per_m_K": null}, "structure": {"cell": {"a": 9.773, "b": 3.37, "c": 11.717}, "sites": [["Ca", "4c", 0.2466, 0.25, 0.1467], ["Y", "4c", 0.0862, 0.25, 0.3885], ["Y", "4c", 0.0718, 0.25, 0.8862], ["O", "4c", 0.0739, 0.25, 0.5831], ["O", "4c", 0.281, 0.25, 0.8128], ["O", "4c", 0.3623, 0.25, 0.5166], ["O", "4c", 0.5055, 0.25, 0.2888]], "relaxed_in": "r²SCAN", "starting_structure": "a calculated one from the Materials Project"}, "ground_state": {"method": "r²SCAN", "program": "dft", "energy_above_hull_meV_per_atom": 60, "magnetic_order": "none"}, "notes_on_the_results": {"notes": ["The conductivity isn't settled, since at 600 K the calculated widths of its phonons are on average 8.8% of their frequencies, and we trust this perturbation theory only up to 8%. The fitted force constants give no imaginary phonon.", "The solution itself came to 1.77 W/(m K), as a mean over directions. That and the figures below may be far off, and count as no values. In our tests, crystals that were too anharmonic mostly came out at 0.4 to 0.9 times their measured conductivities, but CuI at 4 times. The force constants were fitted to the forces in 50 randomly displaced supercells, with Born charges found by perturbation theory with r²SCAN.", "By direction, the solution came to 1.44 W/(m K) along a, 2.48 along b and 1.39 along c.", "The heat capacity is 2.86 MJ/(m³ K). In displacements as large as classical thermal motion's, the cubic forces are 20% of the harmonic ones. The strongest bonds set that figure, which says little of a loosely held atom. Over all the modes, most of which carry little heat, the phonons' widths are on average 8.8% of their frequencies. Four-phonon collisions make 21% of the scattering of those that carry the heat.", "Half of the heat is carried by phonons below 82 cm⁻¹, and nine tenths below 282, in a spectrum that reaches 657. Half is carried by free paths of over 2.7 nm, in modes that hold 1.3% of the heat capacity. Half is carried by phonons that are faster than 3.0 km/s, and half by those that live longer than 0.88 ps. These medians follow whichever modes still carry the heat, so more scattering can raise them.", "By frequency, in steps of 50 cm⁻¹ from zero, the shares of the heat are 30, 28, 16, 11, 4, 3, 2, 2 and 2%, with 4% above 450. By branch, counted from the lowest at each wavevector, the first 6 carry 19, 20, 9, 2, 4 and 2%, and the other 78 together 44%.", "These are the 8 modes with the largest shares of the heat on this mesh of 195 wavevectors, each with its number of equivalent wavevectors, its frequency, speed and lifetime, and their joint share: branch 1 at q = (0, 0, 1/3), ×2, 32 cm⁻¹, 3.1 km/s, 14 ps, 3.5%; branch 2 at q = (1/5, 1/13, 1/3), ×8, 54 cm⁻¹, 3.5 km/s, 3.7 ps, 3.0%; branch 3 at q = (0, 1/13, 0), ×2, 58 cm⁻¹, 7.3 km/s, 2.9 ps, 3.0%; branch 2 at q = (1/5, 1/13, 0), ×4, 37 cm⁻¹, 3.5 km/s, 6.5 ps, 2.5%; branch 3 at q = (1/5, 0, 0), ×2, 36 cm⁻¹, 5.5 km/s, 4.9 ps, 2.4%; branch 2 at q = (1/5, 0, 0), ×2, 23 cm⁻¹, 3.2 km/s, 13 ps, 2.2%; branch 2 at q = (0, 1/13, 0), ×2, 29 cm⁻¹, 3.7 km/s, 8.1 ps, 2.1%; branch 1 at q = (1/5, 0, 0), ×2, 21 cm⁻¹, 3.1 km/s, 13 ps, 2.0%. The modes nearest Γ also stand for the longer waves that the mesh misses, so their shares, and those of the lowest frequencies, depend on the mesh. The four-phonon rates are sampled at random, so the lifetime and share of a mode that is scattered mostly that way can be far off.", "It would be 19% higher without four-phonon scattering, the same with one isotope of each element, and 1% lower by relaxation times, which treat every collision as resisting the flow. Tunnelling between modes gives 43% of it, or 0.77 W/(m K), which is left out of the shares of the heat above. Our own correction for the longest sound waves, which phono3py's mesh samples poorly, gives 8% of the conductivity. In grains of 100 nm, whose walls scatter every phonon, it is 1.67 W/(m K), or 94% as much. That includes 0.77 W/(m K) of tunnelling, which was calculated again with the walls' scattering added to the modes' widths. Of the heat in those grains, tunnelling aside, half is carried below 92 cm⁻¹ and nine tenths below 301, and the lowest three branches carry 43%. With tunnelling, the conductivity within such a grain is 1.35 W/(m K) along a, 2.38 along b and 1.30 along c. Tunnelling isn't calculated again for the mean values without four-phonon scattering and with one isotope of each element, but is held at 0.77 W/(m K).", "By the fitted force constants, the lowest optical mode at Γ is 62 cm⁻¹, moving the atoms mostly along c, with 56% of its kinetic energy on Y (35% on Y2 and 22% on Y1) and 39% on O (21% on O4); and the lowest mode of the waves that double the cell, at q = (0, 0, 1/2), is 46 cm⁻¹, moving the atoms mostly along a, with 66% of its kinetic energy on Y (35% on Y1 and 31% on Y2), 21% on O and 14% on Ca. A mode can be low because its atoms are heavy, so these shares needn't show which atom is held most loosely.", "At 600 K its phonons are strongly damped. Heat then also shifts their frequencies, which is left out, and can change the value by a third or more.", "A separate calculation of its harmonic spectrum, by frozen waves, found no imaginary mode at its own wavevectors."]}, "run_times": {"this_property": ["Drawing of randomly displaced supercells: 2 s on 4 vCPUs (AMD EPYC).", "r²SCAN single point, 54 runs: from 7 s (84 atoms, 4 k-points) to 26 s (140 atoms, 4 k-points) on 16 vCPUs, summing to 12 min.", "r²SCAN DFPT permittivity and Born charges with their ground state (28 atoms, 24 k-points, further k-points of its own for the field's response): 20 s on 16 vCPUs (AMD EPYC).", "phono3py and FourPhonon, phonon Boltzmann transport with three-phonon scattering and randomly sampled four-phonon processes, after a fit of force constants to given forces (28 atoms, 195 three-phonon q-points): 5.7 min on 16 vCPUs (Intel Xeon).", "Together these used 4.8 vCPU-hours."]}}